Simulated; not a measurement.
{"formula": "Sr2AgAu3Ga4", "space_group": "P-4m2", "property": "orbital make-up of the electronic states", "method": {"name": "r²SCAN, with Löwdin's projections of the states", "program": "our DFT code", "known_error": "In our tests on 61 crystals, our DFT code and VASP agreed within 0.05 eV on a centre and 1 point on a share nine times in ten, but another choice of orbitals often changes a share by 10 to 60% of itself, and typically moves a centre by 0.1 eV, or by 0.3 for an early metal's d and 0.7 for a metal's p."}, "notes": ["Our DFT code projects the states on free atoms' orbitals, made orthogonal by Löwdin's method, and our own script averages over energy, so counts and shares are approximate.", "A shell's centre is the mean energy of the middle 80% of its filled states, over all its element's atoms, and its marks are the means around their 10% and 90% points. Its count includes its share of the bonds, so a formally empty shell has one too.", "Energies are from the Fermi level, and states are counted down to −12 eV, or −17 for Ga 4s and Ga 4p. A shell may have gaps between its marks, so its centre is a mean and needn't be a level. Weight in a distant band can pull a mark far out, and the centre too.", "Densities of states are of both spins, and are converged to about 5%, except beside narrow peaks and in dips. Those at the Fermi level are averaged over about 0.1 eV, so beside a steep edge they take in its tail.", "The rest of the states lies in shells that aren't named, such as most elements' outer s, or in no orbital, as between the atoms. Most metals' empty p shells aren't projected on, so their neighbours' counts and shares take in part of that weight.", "The empty d shell of Sr is projected on for the shares, and not for the counts.", "The d shell of Sr is wide enough to take in part of the neighbours' states, so its weight at the Fermi level can be too high.", "These states are calculated without spin–orbit coupling, which would split Au 5d."], "structure": {"cell": {"a": 4.487, "c": 10.633}, "sites": [["Sr", "2g", 0, 0.5, 0.2522], ["Ag", "1a", 0, 0, 0], ["Au", "1b", 0.5, 0.5, 0], ["Au", "2g", 0, 0.5, 0.6291], ["Ga", "1c", 0.5, 0.5, 0.5], ["Ga", "1d", 0, 0, 0.5], ["Ga", "2g", 0, 0.5, 0.8721]], "relaxed_in": "r²SCAN", "starting_structure": "a calculated one from the Alexandria database"}, "values": {"filled_shells": {"Ag 4d": {"electrons_per_atom": 9.8, "centre_eV": -5.26, "lower_mark_eV": -6.2, "upper_mark_eV": -4.3}, "Au 5d": {"electrons_per_atom": 9.6, "centre_eV": -5.09, "lower_mark_eV": -6.1, "upper_mark_eV": -3.9}, "Ga 4s": {"electrons_per_atom": 1.4, "centre_eV": -6.29, "lower_mark_eV": -8.8, "upper_mark_eV": -1.6}, "Ga 4p": {"electrons_per_atom": 2.5, "centre_eV": -2.83, "lower_mark_eV": -6.5, "upper_mark_eV": -0.3}}, "states_at_the_fermi_level_per_eV_per_atom": 0.42, "mean_states_per_eV_per_atom_in_ranges_from_the_fermi_level": {"−1.5 to 0 eV": 0.42, "−0.3 to 0 eV": 0.48, "0 to 0.3 eV": 0.39, "0 to 1.5 eV": 0.36}, "shares_at_the_fermi_level_percent": {"Ga 4p": 54, "Sr 4d": 24, "Au 5d": 7, "Ga 4s": 4, "Ag 4d": 2, "the rest": 9}, "states_at_the_fermi_level_per_eV_per_atom_of_its_element": {"Sr 4d": 0.51, "Ag 4d": 0.07, "Au 5d": 0.1, "Ga 4s": 0.046, "Ga 4p": 0.56}}, "ground_state": {"method": "r²SCAN", "program": "our DFT code", "energy_above_hull_meV_per_atom": 3, "magnetic_order": "none"}, "notes_on_the_results": {"notes": ["Within 1.5 eV of the Fermi level the density of states, per eV and atom and averaged over about 0.1 eV, is highest (0.53) at −0.30 eV. Within 1.5 eV of the Fermi level it is lowest (0.30) at +1.25 eV."]}, "run_times": {"this_property": ["Our DFT code, r²SCAN single point with density of states, 2 runs (10 atoms, 256 k-points, 1,575-point k-mesh for the density of states): 40 to 42 s each on 16 vCPUs (AMD EPYC).", "Of these, the runs added for the analysis of the shells (methods run: r²SCAN) used 11 vCPU-minutes.", "Of these, the runs added for the analysis of the Fermi level (methods run: r²SCAN) used 11 vCPU-minutes.", "A calculation may also rest on runs that weren't added for it."]}}